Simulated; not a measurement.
{"formula": "K2CeMgSe4", "space_group": "P2/m", "property": "electric field gradients and quadrupole couplings", "method": {"name": "r²SCAN+rVV10", "program": "dft", "known_error": "In our tests on 74 crystals, 83 quadrupole couplings of various elements lay typically 10% from the measured ones, and within 25% four times in five, though small ones can be far off."}, "notes": ["The gradients are for atoms at rest. Vzz is the tensor's principal value of largest size. A coupling is the size of eQVzz/h, for the isotope's tabulated quadrupole moment Q (Stone, IAEA, INDC(NDS)-0833, 2021). A site's number counts its element's sites in the structure's order.", "Spin–orbit coupling is left out, which can move the gradients at and beside Ce. In our tests it moved some heavy elements' by next to nothing, and Bi's in Bi₂Se₃ by over half.", "The remaining notes are on the crystal's structure and ground state.", "r²SCAN leaves the 4f electron of trivalent Ce at the Fermi level, which can make an insulator a metal. A partly filled 4f shell has several states in r²SCAN, and a calculation can end in one that is up to 0.1 eV per atom above the lowest."], "caution": "Some of these results are doubtful; see the notes after them.", "values": {"sites": {"K1": {"Vzz_1e21_V_per_m2": -1.65, "asymmetry": 0.22, "isotope": "39K", "quadrupole_coupling_size_MHz": 2.41, "highest_NQR_line_MHz": 1.22}, "K2": {"Vzz_1e21_V_per_m2": -1.76, "asymmetry": 0.14, "isotope": "39K", "quadrupole_coupling_size_MHz": 2.57, "highest_NQR_line_MHz": 1.29}, "Ce": {"Vzz_1e21_V_per_m2": -6.02, "asymmetry": 0.99}, "Mg": {"Vzz_1e21_V_per_m2": -0.28, "asymmetry": 0.54, "Vzz_axis": "along b", "isotope": "25Mg", "quadrupole_coupling_size_MHz": 1.34, "highest_NQR_line_MHz": 0.383}, "Se1": {"Vzz_1e21_V_per_m2": 0.99, "asymmetry": 0.6}, "Se2": {"Vzz_1e21_V_per_m2": -2.63, "asymmetry": 0.93}}}, "structure": {"cell": {"a": 7.049, "b": 4.2, "c": 7.919, "beta": 107.94}, "sites": [["K", "1a", 0, 0, 0], ["K", "1e", 0.5, 0.5, 0], ["Ce", "1f", 0, 0.5, 0.5], ["Mg", "1g", 0.5, 0, 0.5], ["Se", "2m", 0.2399, 0, 0.7073], ["Se", "2n", 0.2704, 0.5, 0.3015]], "relaxed_in": "r²SCAN+rVV10", "starting_structure": "a calculated one from the Alexandria database"}, "ground_state": {"method": "r²SCAN+rVV10", "program": "dft", "energy_above_hull_meV_per_atom": 22, "magnetic_order": "none"}, "notes_on_the_results": {"notes": ["Where the asymmetry is near 1, Vzz's sign and axis say little.", "The remaining notes are on the crystal's structure and ground state.", "At its size, the gap in r²SCAN+rVV10 is typically 20 to 40% too narrow, by our tests, and can be under half the real one.", "Its Ce comes out tetravalent, with no moment, which is doubtful in a compound without N, O, F or Cl: in our tests Ce was trivalent in all 30 such compounds that had a gap and a measured structure, though most of their formulas ask for that. So the real crystal, if it exists, may have moments on Ce, and then a narrower gap or none, whatever the method's usual error."]}, "run_times": {"this_property": ["r²SCAN+rVV10 single point with electric field gradients (8 atoms, 180 k-points): 59 s on 4 vCPUs (Intel Xeon)."]}}